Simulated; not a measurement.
{"series": "CH4* → CH3* + H* on θ-CuAl₂(001)", "what_changes": "the layer that covers the face", "about": "These values are gathered from the members' own records, and the series may have further members that aren't given here. A pair of members is compared in the methods that have both. The methods disagree on it if two put it in opposite orders, each by more than any stated margin, and it's otherwise too close to tell if one is within that margin. Signs are counted likewise. A percentage is null where the mean size is within the margin. Agreement between methods doesn't show that they're right.", "quantities": [{"quantity": "the top above the free molecule, in eV", "methods_and_checks": ["Plane-wave PAW DFT. rev-vdW-DF2 made the structures and vibrations, from starts that learned potentials proposed, and r²SCAN+rVV10, optB88-vdW and RPBE are single points on those structures. optB88-vdW is close kin to rev-vdW-DF2, so their agreement shows little. RPBE has no dispersion, so it binds large fragments too weakly, to the slab and to each other. A star marks what is adsorbed. Energies are electronic, with no zero-point energy unless they say so. PET-MAD ran with D3 dispersion. A covered cell keeps its whole layer, and no barrier to getting through that is counted. Against 15 barriers of small molecules on Ru, Rh, Ir and NiAl, derived from measurements (three are those of functionals that match molecular beams, one of them RPBE), the mean absolute error was 0.41 eV (46% of the mean size) in rev-vdW-DF2, 0.50 (55%) in r²SCAN+rVV10, 0.35 (39%) in optB88-vdW and 0.16 (18%) in RPBE. On average rev-vdW-DF2 put the 7 from the gas 0.56 eV (77%) too low, the 5 splittings on the surface 0.29 eV (31%) too low and the 3 recombinations 0.28 eV (22%) too high. In rev-vdW-DF2, 29 differences between them of over 0.2 eV (0.87 on average) were 58% off, and 86% had the right sign. So rev-vdW-DF2 missed our pass mark (0.2 eV and 25%, with differences under 50% off and 85% right in sign). RPBE met it. Trends between faces are barely tested. No measured case had a halogen, a precursor or a large ligand, or was on Mo or a silicide. That check is of clean faces. Among spectators only two values were checked, water's binding among O on Ru and CO's barrier to burning among O on Rh (with 0.44 of a layer, against the measured 0.5), and the mean absolute error was 0.18 eV (20% of the mean size) in rev-vdW-DF2, 0.33 (37%) in r²SCAN+rVV10, 0.18 (21%) in optB88-vdW and 0.27 (30%) in RPBE. These are too few for a pass."], "members": [{"member": "none", "rev-vdW-DF2": 1.31, "r²SCAN+rVV10": 1.27, "optB88-vdW": 1.33, "RPBE": 1.65}, {"member": "CH3*, 6 in the cell, or 4.1 a nm²", "note": "Its own record lists doubts.", "rev-vdW-DF2": 1.32, "r²SCAN+rVV10": 1.27, "optB88-vdW": 1.32, "RPBE": 1.69}, {"member": "CH3*, 12 in the cell, or 8.2 a nm²", "note": "Its own record lists doubts.", "rev-vdW-DF2": 2.38, "r²SCAN+rVV10": 2.23, "optB88-vdW": 2.46, "RPBE": 3.34}], "agreement": {"margin": 0.05, "all methods but RPBE": {"on_each_member's_sign": {"agree": 3, "disagree": 0}, "on_each_pair's_order": {"agree": 2, "disagree": 0, "too_close_to_tell": 1}}, "all methods": {"on_each_member's_sign": {"agree": 3, "disagree": 0}, "on_each_pair's_order": {"agree": 2, "disagree": 0, "too_close_to_tell": 1}}, "r²SCAN+rVV10 against rev-vdW-DF2": {"on_each_member's_sign": {"agree": 3, "disagree": 0}, "on_each_pair's_order": {"agree": 2, "disagree": 0, "too_close_to_tell": 1}, "mean_difference": -0.08, "mean_absolute_difference_as_percent_of_the_mean_size": 4.8, "mean_absolute_difference_in_changes_between_members_as_percent_of_their_mean_size": 10.3}, "optB88-vdW against rev-vdW-DF2": {"on_each_member's_sign": {"agree": 3, "disagree": 0}, "on_each_pair's_order": {"agree": 2, "disagree": 0, "too_close_to_tell": 1}, "mean_difference": 0.0333, "mean_absolute_difference_as_percent_of_the_mean_size": 2.0, "mean_absolute_difference_in_changes_between_members_as_percent_of_their_mean_size": 7.5}, "RPBE against rev-vdW-DF2": {"on_each_member's_sign": {"agree": 3, "disagree": 0}, "on_each_pair's_order": {"agree": 2, "disagree": 0, "too_close_to_tell": 1}, "mean_difference": 0.557, "mean_absolute_difference_as_percent_of_the_mean_size": 33.3, "mean_absolute_difference_in_changes_between_members_as_percent_of_their_mean_size": 57.9}}}]}